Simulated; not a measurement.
{"formula": "Sc2Co3Ni", "space_group": "R-3m", "property": "Bader charges", "method": {"name": "r²SCAN, with Bader's analysis of the density", "program": "our DFT code", "known_error": "In our tests on over 100 crystals, our DFT code's and VASP's mean charges of an element differed by 0.01 e in the median, and by about 0.3 e at most, in perchlorates, where our DFT code's match a calculation with all the electrons."}, "notes": ["A Bader charge is not an oxidation state: in a salt it's usually smaller, and in an alloy it also counts how the atoms share the space.", "Our own script averages the atoms' charges, and gives any maximum of the density on a bond between two like atoms of a non-metal or metalloid to those atoms.", "Electrons between the atoms, as in an electride, count as an atom's unless the density has a maximum there.", "The remaining notes are on the crystal's structure and ground state.", "r²SCAN can give a metal moments that are too large, or that the real one lacks, and can choose the wrong order."], "values": {"mean_charges_e": {"Sc": 1.48, "Co": -0.69, "Ni": -0.9}, "mean_basin_volumes_Å3": {"Sc": 10.7, "Co": 15.0, "Ni": 15.6}}, "structure": {"cell": {"a": 4.773, "c": 12.473}, "sites": [["Sc", "6c", 0, 0, 0.3797], ["Co", "9d", 0.5, 0, 0.5], ["Ni", "3a", 0, 0, 0]], "relaxed_in": "r²SCAN", "starting_structure": "a calculated one from the Alexandria database"}, "ground_state": {"method": "r²SCAN", "program": "our DFT code", "energy_above_hull_meV_per_atom": 0, "magnetic_order": "ferromagnetic"}, "run_times": {"this_property": ["Our DFT code, r²SCAN single point with Bader charges (6 atoms, 1,296 k-points, spin-polarised): 70 s on 4 vCPUs (AMD EPYC)."]}}